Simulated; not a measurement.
{"formula": "C6H8FNO2", "space_group": "P4_1", "property": "electric field gradients and quadrupole couplings", "method": {"name": "r²SCAN+rVV10", "program": "dft", "known_error": "In our tests on 74 crystals, 83 quadrupole couplings of various elements lay typically 10% from the measured ones, and within 25% four times in five, though small ones can be far off."}, "notes": ["The gradients are for atoms at rest. Vzz is the tensor's principal value of largest size. A coupling is the size of eQVzz/h, for the isotope's tabulated quadrupole moment Q (Stone, IAEA, INDC(NDS)-0833, 2021). A site's number counts its element's sites in the structure's order.", "Our tests had no ²H, and no ¹⁴N in a molecule. Where water or a CH₃, NH₃ or NH₄ group turns, a measured coupling is an average, and can be far smaller.", "The remaining notes are on the crystal's structure and ground state.", "In a crystal of molecules, the gap in r²SCAN+rVV10 was typically 35 to 45% narrower than by G₀W₀ in our tests."], "caution": "Some of these results are doubtful; see the notes after them.", "structure": {"cell": {"a": 6.477, "c": 13.761}, "sites": [["C", "4a", 0.0344, 0.331, 0], ["C", "4a", 0.0763, 0.6605, 0.9663], ["C", "4a", 0.0903, 0.2556, 0.5345], ["C", "4a", 0.1157, 0.6315, 0.5836], ["C", "4a", 0.1783, 0.4143, 0.6016], ["C", "4a", 0.2743, 0.5858, 0.0159], ["H", "4a", 0.0198, 0.176, 0.9708], ["H", "4a", 0.1128, 0.5639, 0.7278], ["H", "4a", 0.1089, 0.7701, 0.9087], ["H", "4a", 0.2145, 0.1865, 0.4915], ["H", "4a", 0.2299, 0.7511, 0.596], ["H", "4a", 0.2996, 0.6586, 0.0864], ["H", "4a", 0.3331, 0.3847, 0.6283], ["H", "4a", 0.4075, 0.6108, 0.9688], ["O", "4a", 0.0035, 0.5254, 0.4238], ["O", "4a", 0.2425, 0.3667, 0.027], ["N", "4a", 0.0332, 0.5194, 0.6674], ["F", "4a", 0.0005, 0.092, 0.5882]], "relaxed_in": "r²SCAN+rVV10", "starting_structure": "a measured one from the Crystallography Open Database"}, "values": {"sites": {"C1": {"Vzz_1e21_V_per_m2": -3.85, "asymmetry": 0.89}, "C2": {"Vzz_1e21_V_per_m2": 3.84, "asymmetry": 0.42}, "C3": {"Vzz_1e21_V_per_m2": 5.87, "asymmetry": 0.15}, "C4": {"Vzz_1e21_V_per_m2": 2.28, "asymmetry": 0.42}, "C5": {"Vzz_1e21_V_per_m2": 2.4, "asymmetry": 0.06}, "C6": {"Vzz_1e21_V_per_m2": 4.25, "asymmetry": 0.24}, "H1": {"Vzz_1e21_V_per_m2": 2.67, "asymmetry": 0.03, "isotope": "2H", "quadrupole_coupling_size_MHz": 0.185, "highest_NQR_line_MHz": 0.14}, "H2": {"Vzz_1e21_V_per_m2": 3.39, "asymmetry": 0.03, "isotope": "2H", "quadrupole_coupling_size_MHz": 0.234, "highest_NQR_line_MHz": 0.178}, "H3": {"Vzz_1e21_V_per_m2": 2.75, "asymmetry": 0.06, "isotope": "2H", "quadrupole_coupling_size_MHz": 0.19, "highest_NQR_line_MHz": 0.145}, "H4": {"Vzz_1e21_V_per_m2": 2.53, "asymmetry": 0.08, "isotope": "2H", "quadrupole_coupling_size_MHz": 0.175, "highest_NQR_line_MHz": 0.134}, "H5": {"Vzz_1e21_V_per_m2": 2.77, "asymmetry": 0.07, "isotope": "2H", "quadrupole_coupling_size_MHz": 0.192, "highest_NQR_line_MHz": 0.147}, "H6": {"Vzz_1e21_V_per_m2": 2.73, "asymmetry": 0.05, "isotope": "2H", "quadrupole_coupling_size_MHz": 0.188, "highest_NQR_line_MHz": 0.144}, "H7": {"Vzz_1e21_V_per_m2": 2.82, "asymmetry": 0.08, "isotope": "2H", "quadrupole_coupling_size_MHz": 0.195, "highest_NQR_line_MHz": 0.15}, "H8": {"Vzz_1e21_V_per_m2": 2.72, "asymmetry": 0.06, "isotope": "2H", "quadrupole_coupling_size_MHz": 0.188, "highest_NQR_line_MHz": 0.144}, "O1": {"Vzz_1e21_V_per_m2": -18.7, "asymmetry": 0.78, "isotope": "17O", "quadrupole_coupling_size_MHz": 11.6, "highest_NQR_line_MHz": 3.18}, "O2": {"Vzz_1e21_V_per_m2": -19.7, "asymmetry": 0.83, "isotope": "17O", "quadrupole_coupling_size_MHz": 12.2, "highest_NQR_line_MHz": 3.32}, "N": {"Vzz_1e21_V_per_m2": -8.0, "asymmetry": 0.55, "Vzz_axis": "at 43° to the line to its nearest atom, an H", "isotope": "14N", "quadrupole_coupling_size_MHz": 3.95, "highest_NQR_line_MHz": 3.51}, "F": {"Vzz_1e21_V_per_m2": 27.2, "asymmetry": 0.04}}}, "ground_state": {"method": "r²SCAN+rVV10", "program": "dft", "energy_above_hull_meV_per_atom": 366, "magnetic_order": "none"}, "notes_on_the_results": {"notes": ["By Löwdin's projections, N's p orbital along the axis of Vzz holds 1.63 electrons, and the two across it 1.18 each on average. These counts move charge from anions to cations, so they compare only between sites with like neighbours, and to about 0.03 electron. In our tests such counts followed large changes of a gradient, but not always those of about 10%.", "Where the asymmetry is near 1, Vzz's sign and axis say little.", "The remaining notes are on the crystal's structure and ground state.", "Its volume ends 5% smaller than in the measured structure from which it began. The calculation leaves out thermal and zero-point expansion.", "Another structure of this formula, a measured one (COD 4025406) in space group P2_12_12_1, lies 7 meV per atom below the crystal."]}, "run_times": {"this_property": ["r²SCAN+rVV10 single point with electric field gradients (72 atoms, 64 k-points): 36 s on 16 vCPUs (Intel Xeon).", "r²SCAN+rVV10 single point (72 atoms, 64 k-points): 55 s on 16 vCPUs (Intel Xeon).", "Together these used 24 vCPU-minutes."]}}